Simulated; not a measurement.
{"material": "amorphous Si₆₅La₃₀B₅ oxide", "nominal_atomic_percent": {"B": 1.77, "La": 10.62, "O": 64.6, "Si": 23.01}, "how_its_cells_were_made": "The learned potential PET-MAD-S 1.6 cooled 6 melts of about 98 atoms (starting temperature 4000 to 4400 K) at 110 to 120 K/ps, with its pressure corrected to DFT's, to 45% of their starting temperature, and then to 300 K in a few ps. VASP, in r²SCAN+rVV10 without spin, then relaxed each glass's atoms and volume at 0 K. Springs kept the hot anions from pairing. So fast a quench leaves more disorder than a real glass has, and the composition may really crystallise or unmix.", "cell": "Number 1 of 6. One cell's values scatter about the glass's.", "atoms_in_the_cell": {"B": 2, "La": 10, "O": 64, "Si": 23}, "structure": {"method": "A learned potential's quench, last relaxed in r²SCAN+rVV10 by our DFT code.", "cubic_cell_side_angstrom": 11.203, "positions_angstrom": {"B": [[9.45, 8.48, 2.05], [6.91, 9.22, 6.19]], "La": [[4.05, 2.18, 9.98], [8.36, 6.74, 4.27], [1.22, 4.93, 2.16], [9.43, 4.84, 10.0], [6.08, 9.91, 1.28], [4.72, 6.54, 9.5], [4.14, 10.37, 6.81], [0.84, 8.33, 4.77], [5.09, 5.67, 2.84], [8.66, 11.2, 5.24]], "O": [[9.87, 8.91, 0.82], [8.36, 2.57, 2.64], [0.16, 5.66, 11.14], [6.71, 10.53, 6.46], [10.01, 10.9, 7.62], [0.79, 4.92, 6.67], [2.01, 10.03, 10.3], [1.13, 2.8, 1.47], [0.8, 7.79, 9.59], [1.98, 2.85, 8.25], [10.92, 10.52, 5.36], [7.96, 8.78, 5.43], [9.43, 4.38, 7.16], [4.65, 3.39, 0.58], [1.21, 0.24, 7.93], [10.72, 10.97, 10.22], [6.56, 2.46, 9.47], [10.39, 6.41, 8.18], [7.02, 1.26, 0.63], [4.07, 8.91, 9.06], [3.92, 7.92, 5.16], [3.78, 8.85, 0.55], [0.01, 8.76, 7.28], [2.69, 6.17, 10.43], [1.35, 7.77, 0.92], [4.51, 11.05, 10.6], [8.38, 4.03, 4.84], [8.37, 0.66, 9.57], [10.15, 8.27, 3.16], [1.15, 3.73, 4.31], [5.73, 2.27, 2.69], [5.27, 8.4, 2.94], [1.9, 9.81, 6.23], [1.59, 1.36, 10.21], [10.31, 2.24, 4.32], [10.27, 6.53, 5.56], [3.07, 3.94, 6.03], [7.14, 5.11, 9.37], [3.59, 3.84, 2.91], [4.44, 6.35, 7.25], [8.78, 2.95, 10.87], [3.36, 1.39, 1.73], [7.49, 9.36, 10.84], [5.93, 7.04, 0.6], [3.88, 1.53, 7.17], [7.44, 5.64, 2.2], [8.03, 8.11, 2.1], [10.62, 1.97, 8.81], [1.41, 1.89, 5.99], [7.34, 0.13, 2.93], [8.52, 6.91, 11.11], [4.33, 10.42, 4.51], [2.69, 8.86, 3.01], [1.42, 1.15, 3.53], [8.55, 1.9, 6.46], [6.03, 6.3, 4.96], [5.95, 8.35, 6.7], [4.76, 4.1, 8.84], [1.08, 0.1, 1.22], [3.24, 6.52, 1.96], [6.86, 3.81, 7.1], [10.11, 4.65, 2.97], [9.5, 8.55, 9.32], [1.92, 6.1, 4.52]], "Si": [[7.41, 6.83, 1.13], [6.34, 3.92, 8.65], [8.27, 3.44, 6.4], [7.15, 1.58, 2.27], [8.84, 8.55, 10.78], [10.51, 5.55, 6.79], [4.14, 8.98, 3.91], [1.0, 1.65, 8.7], [2.73, 2.55, 6.78], [0.4, 10.39, 6.86], [0.73, 2.17, 4.55], [1.0, 11.14, 10.83], [2.81, 8.01, 1.59], [9.85, 0.49, 9.0], [5.09, 7.1, 6.03], [10.79, 7.95, 8.58], [9.34, 3.43, 3.61], [3.61, 9.74, 10.34], [1.26, 6.79, 10.77], [7.72, 1.85, 10.46], [1.81, 4.78, 5.4], [1.73, 1.41, 1.96], [4.31, 2.73, 2.0]]}}, "density": {"method": "The volume that VASP's r²SCAN+rVV10 gave after the learned potential's quench.", "known_error": "It was 4% from the measured density (root mean square) in 45 oxide glasses and dense films.", "g_per_cm3": 3.64}, "thermal_conductivity": {"method": "Calculated by the harmonic theory of Allen and Feldman, in r²SCAN+rVV10 without spin, by our plane-wave PAW DFT code. That relaxed the cell's atoms again at its volume, to 0.003 eV/Å, and found its force constants by perturbation theory, at 500 eV and Γ. They were interpolated to 4×4×4 wavevectors, with the long-ranged forces of the Born charges. A mode's diffusivity sums its couplings to the others by the heat flux, and we gave that sum's delta function a Gaussian's standard deviation of 1.4 meV, which is four spacings of the lower half of the modes. The modes have Bose–Einstein statistics, and the structure is frozen at every temperature. Anharmonicity, the long free paths of sound waves, any electrons' heat and a film's interfaces are left out.", "known_error": "It usually reads low, and it failed its check on films. For about 55 bulk oxide glasses at room temperature, it gave a median 0.8 of the measured value, and 0.65 to 1.1 for eight in ten. About a quarter of those were measured as diffusivities, which we multiplied by our own heat capacities. For 19 oxide and nitride films the median was 0.8 too, but that range was 0.5 to 1.6, and it predicted the changes between one laboratory's films no better than assuming none. In–Zn and In–Ga–Zn oxides read 0.45 to 0.75, and no oxide of Hf or Zr could be checked. Other temperatures are nearly unchecked, and the cold values can be much lower still, as Si₃N₄'s was at 100 K.", "at_300_k_w_per_m_k": 0.578, "along_x_y_and_z_at_300_k_w_per_m_k": [0.583, 0.48, 0.671], "by_temperature_w_per_m_k": {"100 K": 0.32, "150 K": 0.419, "200 K": 0.489, "250 K": 0.54, "300 K": 0.578, "400 K": 0.632, "500 K": 0.666, "600 K": 0.689}}, "dielectric_response": {"method": "Perturbation theory in r²SCAN+rVV10 by our DFT code, on a shifted 2×2×2 mesh, with the ions' part from the harmonic modes at Γ. One soft mode can dominate that part in a cell.", "known_error": "These weren't themselves checked against measurements. In 356 oxide cells both constants were a median 2% above those of a method in VASP, whose static constant erred by about 25% against measured oxides. That one was 1.6 to 1.8 times too high for five of nine films with much La or Zr, and only 0.4 to 0.6 of the four highest measured constants, those of Nb₂O₅, SrTa₂O₆, LaLuO₃ and a bismuth borate.", "electronic_dielectric_constant": 2.79, "static_dielectric_constant": 8.44, "mean_born_charges_e": {"B": 2.0, "La": 3.94, "O": -1.83, "Si": 3.2}}, "run_times": ["r²SCAN+rVV10 relaxation, perturbation theory with a field and Allen–Feldman sums in our DFT code (99 atoms): 433 s on 16 vCPUs (AMD EPYC)."]}